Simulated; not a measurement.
{"formula": "SrCN2", "space_group": "R-3m", "property": "band gap", "method": {"name": "HSE06, without phonons or spin–orbit coupling, but for the values that name the coupling", "program": "dft"}, "notes": ["HSE06's band edges were sought on its k-mesh, at points where the ground state's bands lie at or near their edges, and where its own levels pointed to a narrower gap. So a place that symmetry doesn't fix is usually taken from those bands, and is only rough.", "Coordinates of k are in the reciprocal axes of the conventional cell."], "structure": {"cell": {"a": 3.972, "c": 15.096}, "sites": [["Sr", "3a", 0, 0, 0], ["C", "3b", 0, 0, 0.5], ["N", "6c", 0, 0, 0.4185]], "relaxed_in": "r²SCAN", "starting_structure": "a measured one from the Crystallography Open Database"}, "values": {"band_gap_eV": 4.38, "gap_type": "indirect", "valence_top_at": "zone-boundary point k = (0, 0, 1.5)", "conduction_bottom_at": "Γ", "least_direct_gap_eV": 5.37, "least_direct_gap_at": "near k = (0.02, 0, 0.67)", "band_gap_with_spin_orbit_eV": 4.36}, "ground_state": {"method": "r²SCAN", "program": "dft", "energy_above_hull_meV_per_atom": 0, "band_gap_eV": 3.55, "magnetic_order": "none"}, "notes_on_the_results": {"notes": ["The gap with spin–orbit coupling is HSE06's, less the 0.02 eV that the coupling takes from the gap in r²SCAN on this structure."], "on_the_method": {"known_error": "In our tests on crystals other than halides to which it gave 4 to 6 eV, HSE06 missed 14 measured band gaps by 0.4 eV on average, nearly always too narrow, and 28 edges of absorption by as much, either way."}}, "run_times": {"this_property": ["HSE06 single point with band energies (4 atoms, 108 k-points, bands at 2 k-points): 24 s on 16 vCPUs (AMD EPYC).", "r²SCAN+SOC single point with band energies (4 atoms, 196 k-points, with a search for the band edges): 28 s on 4 vCPUs (Intel Xeon).", "Together these used 8.3 vCPU-minutes.", "Of these, the runs added for a study of the band edges with spin–orbit coupling used 1.9 vCPU-minutes."]}}